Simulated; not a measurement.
{"title": "Ligand exchange on a hydrogen-ended face, on 4H-SiC(0001), with one H on each top Si atom: Hf(NMe₂)₄ binds at Si–H and loses NMe₂ as HNMe₂", "sort": "ligand exchange on a hydrogen-ended face", "process": "Steps of this sort occur in a precursor's half-cycle of atomic layer deposition. These molecules and this surface are one of many combinations that were calculated for comparison, and need not be a working process.", "equation": "Si–H* + Hf(NMe₂)₄ → Si–Hf(NMe₂)₃* + HNMe₂", "notation": "A star marks what is bound to the surface. NMe₂ is dimethylamido.", "surface": "4H-SiC(0001), with one H on each top Si atom", "molecules": ["Hf(NMe₂)₄, tetrakis(dimethylamido)hafnium (TDMAH)", "HNMe₂, dimethylamine"], "series": [{"series": "on several surfaces: Hf(NMe₂)₄ binds at X–H and loses NMe₂ as HNMe₂", "what_changes": "the surface", "here": "4H-SiC(0001), with one H on each top Si atom"}, {"series": "on 4H-SiC(0001), with one H on each top Si atom: M(NMe₂)₄ binds at Si–H and loses NMe₂ as HNMe₂", "what_changes": "the central atom M", "here": "Hf"}, {"series": "on 4H-SiC(0001), with one H on each top Si atom: HfL₄ binds at Si–H and loses L as HL", "what_changes": "the ligand L", "here": "NMe₂"}], "method": {"slab": "The slab was cut from the bulk crystal, with 4 bilayers and an H-capped back. The lowest bilayer and its H are held. The cell has r²SCAN+rVV10's own lattice constants. It ends on a hexagonally stacked bilayer, which is one of this polytype's two sorts of terrace. For this record DFT relaxed all but the 36 held atoms of the slab's 120 (Si₄₈C₄₈H₂₄), in a periodic cell of 10.65 by 10.65 Å at 120° (0.98 nm²) that is 30 Å high.", "dft": "Plane-wave PAW DFT in our DFT code, with a cutoff of 510 eV (around which the plane waves fade out), the Γ point alone, Gaussian smearing of 0.01 eV and a dipole correction. Each gas is one molecule in a box, at the same cutoff. Structures were converged on r²SCAN+rVV10's own forces, to 0.03 eV/Å unless a doubt says otherwise, by our optimiser, in which a learned potential only chooses the next point. Each energy is then a single point with a search for lower electronic states, magnetic ones included. The values in HSE06-D3(BJ), rev-vdW-DF2, RPBE and ωB97M-V are such single points on r²SCAN+rVV10's structures, and not those methods' own minima or saddles. RPBE has no dispersion term, so can put a state that dispersion binds, as it does a large adsorbed molecule, far too high.", "search": "Paths were searched with the potential PET-MAD (PET-MAD-S 1.6, learned from r²SCAN without spin), with D3(BJ) added. From 2 choices of reacting atoms it relaxed 336 poses with the bonds half made, tried to climb from 49 of them to saddles, and drove the bonds from 30 other starts, and found 16 paths, repeats included. A second learned potential made 107 further searches for saddles and relaxed 200 poses of the adsorbed gas. 5 of the lowest paths were then tried in DFT. A path, or another reaction altogether, may exist.", "warnings": "The optimiser's points go through the program's interface for dynamics, which can warn of a trajectory's energy whenever the search jumps to an unrelated structure. A real change of electronic state at a given structure shows against its single point, and is then listed as a doubt."}, "known_errors": ["This sort of step hasn't been checked against measurements. Where 17 of our saddles' energies from the gas were set against experiments, mostly for small molecules on silicon and metals, r²SCAN+rVV10 was off by 0.38 eV on average (70% of their mean size), and too low in 16. On the same structures the error was 0.30 eV (55%) in rev-vdW-DF2, 0.28 eV (51%) in RPBE.", "In 97 random steps of this kind, searched with one potential, a second search with twice the tries found a path more than 0.1 eV lower, or one with no barrier, in 16, where barriers averaged 0.9 eV. Three slower ones hadn't ended, and neither search can find a mechanism that wasn't among its routes.", "On our structures, mostly of non-metals, VASP's single points repeated 133 of r²SCAN+rVV10's barriers to 0.008 eV on average (1% of their mean size), and 159 reaction energies to 0.012 eV (1%). A finer k-mesh moved such values by under 0.01 eV on average (under 1%), and by 0.17 eV at most.", "Energies are electronic ones, extrapolated to no smearing, with no zero-point, thermal or entropy terms and no spin–orbit coupling. They hold for this slab and coverage, and the slab's size wasn't varied for this case."], "reacting_bonds": {"where_the_product's_search_began": "at a SiH bonded to three C, with that group's own hydrogen", "bonds_to_form": ["H119–N123", "Hf121–Si95"], "bonds_to_break": ["Si95–H119"], "bonds_free_to_break_or_stay": ["Hf121–N123"]}, "outcome": "No path for this step was found, so the barrier is unknown. One search ended thus: “What stays took another site.” The product is the lowest that a separate search with the potential found, relaxed by DFT.", "values": [{"quantity": "barrier", "definition": "No path was found.", "eV": null}, {"quantity": "adsorption energy", "definition": "The energy of the adsorbed complex less that of the reactants apart. It's negative where the gas binds, before it reacts. Only places near the reacting sites were searched.", "eV": {"r²SCAN+rVV10": -0.59, "HSE06-D3(BJ)": -0.8, "rev-vdW-DF2": -0.56, "RPBE": 0.51, "ωB97M-V": -0.75}, "agreement": "The slab's 4 methods with dispersion agree on the sign, and span 0.24 eV, or 41% of r²SCAN+rVV10's value. RPBE, without dispersion, has the opposite sign to r²SCAN+rVV10."}, {"quantity": "reaction energy", "definition": "The energy of the products apart less that of the reactants apart. It's negative where the step releases energy.", "eV": {"r²SCAN+rVV10": 0.38, "HSE06-D3(BJ)": -0.05, "rev-vdW-DF2": 0.35, "RPBE": 1.42, "ωB97M-V": 0.16}, "agreement": "The slab's 4 methods with dispersion disagree on the sign, and span 0.43 eV, or 113% of r²SCAN+rVV10's value. RPBE, without dispersion, has the same sign as r²SCAN+rVV10."}], "states": {"about": "All of these are r²SCAN+rVV10's, unless a key names another method. An atom's number is its place in the cell, and a bonded neighbour is any atom within about 1.3 times the sum of the covalent radii, which at a saddle can be a mere contact. Energies count from the surface before the step, with any arriving gas far away. Stiff vibrations are the harmonic ones above 1300 cm⁻¹, of the atoms around the reacting bonds alone. A slab's gap and edges are those of the whole thin slab at its k-points, surface states and underside included, so they aren't the material's own. Where a molecule has no bound empty level, its LUMO is a state of its box. The dipole is the whole cell's, and is positive where its positive end is on top.", "in_order": [{"state": "the surface before the step", "is": "a minimum", "lengths_Å": {"Si95–H119": 1.49}, "stiff_vibrations_per_cm": [2177], "bonded_neighbours_Å": {"Si95": "H119 1.49, C80 1.88, C79 1.88, C83 1.88", "H119": "Si95 1.49"}, "bader_charges_e": {"Si95": 2.87, "H119": -0.69}, "gap_eV": {"r²SCAN+rVV10": 2.84, "HSE06-D3(BJ)": 3.43}, "band_edges_from_the_vacuum_eV": {"r²SCAN+rVV10": {"highest_filled": -6.14, "lowest_empty": -3.3}, "HSE06-D3(BJ)": {"highest_filled": -6.51, "lowest_empty": -3.08}}, "dipole_e_Å": -1.05}, {"state": "the arriving gas", "is": "a molecule of HfC₈H₂₄N₄", "lengths_Å": {"Hf121–N123": 2.03}, "bonded_neighbours_Å": {"Hf121": "N150 2.03, N123 2.03, N132 2.03, N141 2.04", "N123": "C124 1.44, C122 1.45, Hf121 2.03"}, "bader_charges_e": {"Hf121": 2.4, "N123": -1.27}, "homo_lumo_gap_eV": {"r²SCAN+rVV10": 4.44, "HSE06-D3(BJ)": 4.79}}, {"state": "the adsorbed complex", "is": "a minimum off the path, the lowest that was found with the gas whole, which may lie at another site", "energy_eV": -0.59, "lengths_Å": {"Hf121–N123": 2.03, "C151–H115": 2.76, "C131–H119": 2.77}, "bonded_neighbours_Å": {"H115": "Si91 1.49", "H119": "Si95 1.49", "Hf121": "N150 2.03, N123 2.03, N132 2.04, N141 2.05", "N123": "C124 1.44, C122 1.45, Hf121 2.03", "C131": "H135 1.09, H134 1.10, H136 1.10, N132 1.44", "C151": "H155 1.09, H157 1.10, H156 1.10, N150 1.44"}, "bader_charges_e": {"H115": -0.69, "H119": -0.69, "Hf121": 2.4, "N123": -1.27, "C131": 0.4, "C151": 0.4, "sum over the atoms from the gas": 0.0}, "gap_eV": {"r²SCAN+rVV10": 1.32, "HSE06-D3(BJ)": 2.13}, "dipole_e_Å": -1.01}, {"state": "the surface after the step", "is": "a minimum", "lengths_Å": {"Hf121–Si95": 2.92}, "bonded_neighbours_Å": {"Si95": "C83 1.93, C80 1.93, C79 1.93, Hf121 2.92", "Hf121": "N150 2.02, N132 2.02, N141 2.02, Si95 2.92"}, "bader_charges_e": {"Si95": 1.63, "Hf121": 2.23}, "gap_eV": {"r²SCAN+rVV10": 2.78, "HSE06-D3(BJ)": 3.38}, "band_edges_from_the_vacuum_eV": {"r²SCAN+rVV10": {"highest_filled": -4.99, "lowest_empty": -2.21}, "HSE06-D3(BJ)": {"highest_filled": -5.42, "lowest_empty": -2.04}}, "dipole_e_Å": -0.46}, {"state": "the leaving gas", "is": "a molecule of C₂H₇N", "lengths_Å": {"H119–N123": 1.01}, "bonded_neighbours_Å": {"H119": "N123 1.01", "N123": "H119 1.01, C124 1.45, C122 1.45"}, "bader_charges_e": {"H119": 0.34, "N123": -1.03}, "homo_lumo_gap_eV": {"r²SCAN+rVV10": 5.15, "HSE06-D3(BJ)": 5.6}}]}, "structures": {"about": "Positions in Å of the reacting groups and the atoms that hold them, with the vacuum along +z. The slab is periodic in its plane, so two bonded atoms may be printed a cell apart. The minima and saddles are r²SCAN+rVV10's.", "the surface before the step": "C79 4.44 4.61 14.66; C80 4.44 7.69 14.66; C83 7.10 6.15 14.66; Si95 5.33 6.15 15.27; H119 5.33 6.15 16.76", "the surface after the step": "C79 4.44 4.62 14.68; C80 4.44 7.68 14.67; C83 7.10 6.15 14.67; Si95 5.33 6.15 15.46; Hf121 5.34 6.16 18.37; C131 6.59 3.57 19.61; N132 5.45 4.26 19.05; C133 4.29 3.39 19.07; H134 6.87 2.70 18.98; H135 7.46 4.22 19.68; H136 6.37 3.19 20.61; H137 3.45 3.82 18.51; H138 3.96 3.18 20.09; H139 4.51 2.42 18.59; C140 6.96 8.52 19.65; N141 6.93 7.20 19.06; C142 8.27 6.63 19.06; H143 5.96 8.94 19.75; H144 7.56 9.21 19.03; H145 7.42 8.50 20.65; H146 8.62 6.43 20.08; H147 8.32 5.70 18.48; H148 8.98 7.32 18.59; C149 2.46 6.38 19.60; N150 3.64 7.01 19.05; C151 3.48 8.46 19.06; H152 2.58 5.30 19.68; H153 2.24 6.76 20.61; H154 1.58 6.58 18.97; H155 3.46 8.85 20.09; H156 4.28 8.96 18.52; H157 2.54 8.75 18.58"}, "run_times": ["search for the step's paths with the learned potential PET-MAD and D3(BJ), 2 runs (157 atoms): 16,717 to 24,648 s each on 16 vCPUs (AMD EPYC).", "first guesses at the step's saddles with the learned potential PET-MAD and D3(BJ), 2 runs (157 atoms): 530 to 1,086 s each on 16 vCPUs (AMD EPYC, Intel Xeon).", "searches for saddles and their ends with a learned potential, and not DFT, 4 runs (157 atoms): 24 to 179 s each on one shared H100.", "relaxations with a learned potential, and not DFT, 3 runs (147 to 157 atoms): 30 to 52 s each on one shared H100.", "checks of the proposed structures with the learned potential PET-MAD and D3(BJ), 3 runs (157 atoms): 21 to 70 s each on 8 vCPUs (AMD EPYC).", "r²SCAN+rVV10 relaxation in our DFT code, with the learned potential PET-MAD choosing the steps, 13 runs (120 to 157 atoms): 33 to 158 s each on 16 vCPUs (AMD EPYC, Intel Xeon).", "r²SCAN+rVV10 single point in our DFT code, with a search for lower electronic states, 13 runs (120 to 157 atoms): 53 to 205 s each on 16 vCPUs (AMD EPYC, Intel Xeon).", "r²SCAN+rVV10 relaxation of a molecule in our DFT code, with the learned potential PET-MAD choosing the steps (37 atoms): 147 s on 16 vCPUs (AMD EPYC).", "r²SCAN+rVV10 single point of a molecule in our DFT code, with a search for lower electronic states (37 atoms): 45 s on 16 vCPUs (AMD EPYC).", "r²SCAN+rVV10 search for saddles and their ends in our DFT code, with the learned potential PET-MAD choosing the steps, 2 runs (157 atoms): 4,484 to 5,118 s each on 16 vCPUs (AMD EPYC).", "search for the lowest product with the learned potential PET-MAD and D3(BJ) (157 atoms): 689 s on 16 vCPUs (AMD EPYC).", "r²SCAN+rVV10 relaxation of a molecule in our DFT code, with the learned potential PET-MAD choosing the steps, 2 runs (10 atoms): 21 to 27 s each on 8 vCPUs (AMD EPYC).", "r²SCAN+rVV10 single point of a molecule in our DFT code, with a search for lower electronic states, 2 runs (10 atoms): 21 to 32 s each on 8 vCPUs (AMD EPYC).", "rev-vdW-DF2 single point of a molecule in our DFT code, with a search for lower electronic states (37 atoms): 27 s on 16 vCPUs (AMD EPYC).", "RPBE single point of a molecule in our DFT code, with a search for lower electronic states (37 atoms): 30 s on 16 vCPUs (Intel Xeon).", "HSE06-D3(BJ) single point of a molecule in our DFT code, with a search for lower electronic states (37 atoms): 12 s on one H200.", "ωB97M-V single point of a molecule in our DFT code, with a search for lower electronic states (37 atoms): 19 s on one H200.", "rev-vdW-DF2 single point of a molecule in our DFT code, with a search for lower electronic states (10 atoms): 18 s on 8 vCPUs (AMD EPYC).", "RPBE single point of a molecule in our DFT code, with a search for lower electronic states (10 atoms): 11 s on 8 vCPUs (AMD EPYC).", "HSE06-D3(BJ) single point of a molecule in our DFT code, with a search for lower electronic states (10 atoms): 22 s on 8 vCPUs (AMD EPYC).", "ωB97M-V single point of a molecule in our DFT code, with a search for lower electronic states (10 atoms): 76 s on 8 vCPUs (AMD EPYC).", "rev-vdW-DF2 single point in our DFT code, with a search for lower electronic states, 4 runs (120 to 157 atoms): 41 to 50 s each on 16 vCPUs (AMD EPYC).", "RPBE single point in our DFT code, with a search for lower electronic states, 4 runs (120 to 157 atoms): 23 to 68 s each on 16 vCPUs (AMD EPYC, Intel Xeon).", "HSE06-D3(BJ) single point in our DFT code, with a search for lower electronic states, 3 runs (120 to 157 atoms): 12 s each on one H200.", "ωB97M-V single point in our DFT code, with a search for lower electronic states, 3 runs (120 to 157 atoms): 18 to 22 s each on one H200.", "r²SCAN+rVV10 force constants by finite differences in our DFT code, 5 runs (37 to 157 atoms): 199 to 1,676 s each on 16 vCPUs (AMD EPYC, Intel Xeon).", "r²SCAN+rVV10 force constants by finite differences in our DFT code (10 atoms): 245 s on 8 vCPUs (AMD EPYC).", "HSE06-D3(BJ) single point in our DFT code, with a search for lower electronic states (157 atoms): 872 s on 16 vCPUs (Intel Xeon).", "ωB97M-V single point in our DFT code, with a search for lower electronic states (157 atoms): 1,778 s on 16 vCPUs (Intel Xeon)."]}